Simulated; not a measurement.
{"material": "P-6m2 TaN(10-10) on Fm-3m ScSe(100)", "family": "joints between two conductors", "design": {"substrate": "ScSe", "film": "TaN P-6m2", "fit": 1}, "method": "One abrupt interface between two stoichiometric slabs in vacuum, at 0 K, with the film strained to the substrate. Indices are on the axes of each space group's standard setting. Each crystal was relaxed beforehand in r²SCAN+rVV10 in VASP. The learned potential PET-MAD ranked its faces and endings, and with D3 chose the arrangement, and but for magnetic metals and some other magnets set the film's thinning and inner displacements and each slab's far face, which DFT holds as they are. r²SCAN+rVV10 in our DFT code (PAW, 480 eV, dipole correction) relaxed up to 6 Å on each side of the interface, and the same atoms of each slab alone, for up to three pairs of endings. The values are those of the pair with the highest work of separation less the cost of its two cuts, which is the potential's less what the bare slabs gain in DFT.", "check_against_measurements": {"summary": "The works were compared with published values for 30 pairs. The 6 pairs of solid elements, whose values rest on estimated surface energies, were 0.27 J/m² off (root mean square), but the 24 of a metal on a carbide, nitride or boride, mostly measured as liquid drops and then raised by 28% (the median by which the solid metals' calculated surface energies exceed their liquids' measured surface tensions), were 1.3 J/m² too high on average, and their differences hardly beat predicting none (1.15 against 1.26 J/m²). The work functions of 41 faces, nearly all of elements, were 0.31 eV off, and 0.11 eV too low on average. Works between other compounds, and the distance, are unchecked. About a fifth of the library was added after this comparison: most of its magnets, ordered alloys and semimetals, every crystal of over 24 atoms, and those with Pr, Nd or a noble gas.", "properties": {"work of separation": {"bar": "missed, with an error in a change of 1.18 J/m², against a bar of 0.45 and 1.44 for predicting no change", "least_change_taken_as_resolved": "1.45 J/m²"}, "contact potential": {"bar": "missed, with an error in a change of 0.41 eV, against a bar of 0.30 and 0.82 for predicting no change", "least_change_taken_as_resolved": "0.45 eV"}}}, "warnings": ["Nothing tests how far the two crystals would react in time, or whether this interface could be grown. Other faces, endings or oxygen contents can give very different values."], "substrate": {"formula": "ScSe", "space_group": "Fm-3m", "lattice_lengths_A": [5.454, 5.454, 5.454], "face": "(100)", "cells_in_the_ending": 1, "outer_planes_before_relaxing": "ScSe, ScSe at 2.7 Å", "on_the_relaxed_bare_face": "each element's outermost atom lies at a depth of 0.0 Å for Se and 0.5 Å for Sc", "bare_work_function_eV": 3.06}, "film": {"formula": "TaN", "space_group": "P-6m2", "lattice_lengths_A": [2.931, 2.931, 2.881], "face": "(10-10)", "cells_in_the_ending": 1, "outer_planes_before_relaxing": "N, Ta at 0.8 Å, N at 2.5 Å", "on_the_relaxed_bare_face": "each element's outermost atom lies at a depth of 0.0 Å for N and 0.6 Å for Ta", "note": "The lattice lengths are the unstrained crystal's, and the bare levels the strained film's.", "bare_work_function_eV": 5.54}, "fit": "9 cells of TaN(10-10) on 5 of ScSe(100), with [1-210] along [01-3], in 74.4 Å² and 140 atoms; the film is strained by −0.2% and −1.9% in the plane and +0.7% along its normal", "values": {"work_of_separation_J_per_m2": 1.69, "shortest_distance_across_A": 2.08, "contact_potential_eV": 2.48}, "standard_errors": {}, "definitions": {"work_of_separation_J_per_m2": "The energy to part the interface into two relaxed slabs, with the film still strained.", "shortest_distance_across_A": "The shortest distance between an atom of the substrate and one of the film.", "contact_potential_eV": "The film's work function less the substrate's, on the bare faces that join."}, "search": ["the learned potential PET-MAD, with D3's dispersion, relaxed 32 placings, and has a work of separation of 1.88 J/m² for this one", "ScSe ends, before relaxing and in one cell of its face, in ScSe, ScSe at 2.7 Å", "TaN ends, before relaxing and in one cell of its face, in N, Ta at 0.8 Å, N at 2.5 Å"], "other_endings": [], "bonding": "shortest distance across 2.08 Å (N–Sc, the film's atom first); contacts within 1.17 times their covalent radii and 0.7 Å of both atoms' shortest: N–Sc 12.1 per nm² at 2.08–2.61 Å", "structure": {"cell_A": [[3.856, 7.713, 0.0], [-7.713, 3.856, 0.0], [0.0, 0.0, 38.4]], "symbols": "Sc Se Sc Se Sc Se Sc Se Sc Se Sc Se Sc Se Sc Se Sc Se Sc Se Sc Se Sc Se Sc Se Sc Se Sc Se Sc Se Sc Se Sc Se Sc Se Sc Se Sc Se Sc Se Sc Se Sc Se Sc Se Ta N Ta N Ta N Ta N Ta N Ta N Ta N Ta N Ta N Ta N Ta N Ta N Ta N Ta N Ta N Ta N Ta N Ta N Ta N Ta N Ta N Ta N Ta N Ta N Ta N Ta N Ta N Ta N Ta N Ta N Ta N Ta N Ta N Ta N Ta N Ta N Ta N Ta N Ta N Ta N Ta N Ta N Ta N Ta N Ta N", "substrate_atoms": 50, "positions_from_the_learned_potential_A": [[-3.86, 3.85, 7.19], [-1.93, 5.77, 6.83], [-1.93, 5.77, 9.62], [-3.86, 3.85, 9.76], [-3.86, 3.86, 12.41], [-1.93, 5.78, 12.41], [-1.92, 5.79, 15.07], [-3.85, 3.86, 15.16], [-3.85, 3.85, 18.47], [-1.95, 5.81, 17.75], [-3.86, 7.7, 7.19], [-1.93, 9.63, 6.83], [-1.93, 9.63, 9.62], [-3.86, 7.7, 9.76], [-3.86, 7.71, 12.41], [-1.93, 9.64, 12.41], [-1.93, 9.65, 15.07], [-3.85, 7.72, 15.16], [-3.99, 7.5, 18.74], [-1.91, 9.63, 17.76], [-3.86, 11.56, 7.19], [-5.79, 5.77, 6.83], [-5.79, 5.77, 9.62], [-3.86, 11.56, 9.76], [0.0, 0.0, 12.41], [-5.78, 5.78, 12.41], [-5.78, 5.79, 15.07], [-0.0, 0.01, 15.16], [-3.69, 11.44, 18.71], [-5.81, 5.75, 17.75], [-0.0, 3.85, 7.19], [1.93, 5.77, 6.83], [1.93, 5.77, 9.62], [-0.0, 3.85, 9.76], [-0.0, 3.86, 12.41], [1.93, 5.78, 12.41], [1.93, 5.79, 15.1], [0.0, 3.86, 15.16], [-0.17, 4.0, 18.71], [1.92, 5.79, 17.82], [-0.0, 7.7, 7.19], [-1.93, 1.92, 6.83], [-1.93, 1.92, 9.62], [-0.0, 7.7, 9.76], [-0.0, 7.71, 12.41], [-1.93, 1.93, 12.41], [-1.93, 1.93, 15.06], [-0.0, 7.72, 15.16], [0.11, 7.92, 18.73], [-1.9, 1.96, 17.75], [-4.52, 5.8, 31.57], [-3.88, 3.87, 30.71], [-5.16, 4.51, 29.02], [-4.52, 2.58, 28.16], [-4.52, 5.79, 26.48], [-3.88, 3.87, 25.62], [-5.16, 4.5, 23.91], [-4.52, 2.58, 23.08], [-5.8, 3.21, 21.34], [-3.88, 3.86, 20.52], [-3.23, 8.37, 31.57], [-2.59, 6.44, 30.71], [-3.88, 7.08, 29.02], [-3.24, 5.15, 28.16], [-3.24, 8.36, 26.48], [-2.59, 6.44, 25.62], [-3.88, 7.08, 23.92], [-3.24, 5.15, 23.08], [-4.53, 5.79, 21.33], [-2.66, 6.49, 20.61], [-5.8, 3.22, 31.57], [-1.31, 9.01, 30.71], [-2.59, 9.65, 29.02], [-1.95, 7.72, 28.16], [-5.81, 3.22, 26.48], [-1.31, 9.01, 25.62], [-2.59, 9.65, 23.92], [-1.95, 7.72, 23.11], [-3.21, 8.38, 21.39], [-1.25, 8.95, 20.62], [-1.95, 4.51, 31.57], [-1.31, 2.58, 30.71], [-2.59, 3.22, 29.02], [-1.95, 1.29, 28.16], [-1.95, 4.51, 26.48], [-1.31, 2.58, 25.62], [-2.59, 3.22, 23.91], [-1.96, 1.3, 23.09], [-3.23, 1.93, 21.33], [-1.25, 2.64, 20.62], [-0.66, 7.08, 31.57], [-0.02, 5.15, 30.71], [-1.31, 5.79, 29.02], [-0.67, 3.86, 28.16], [-0.67, 7.08, 26.48], [-0.02, 5.15, 25.62], [-1.31, 5.79, 23.92], [-0.67, 3.87, 23.09], [-1.95, 4.51, 21.34], [-0.03, 5.1, 20.54], [-3.23, 1.94, 31.57], [1.27, 7.72, 30.71], [-0.02, 8.36, 29.02], [0.62, 6.43, 28.16], [-3.24, 1.94, 26.48], [1.26, 7.72, 25.62], [-0.02, 8.36, 23.92], [0.63, 6.42, 23.06], [-0.69, 7.06, 21.39], [1.23, 7.73, 20.54], [0.62, 3.22, 31.57], [-6.45, 5.15, 30.71], [-0.02, 1.94, 29.02], [-7.09, 3.86, 28.16], [0.62, 3.22, 26.48], [-6.45, 5.15, 25.62], [-0.02, 1.93, 23.93], [-7.09, 3.86, 23.09], [-0.67, 0.68, 21.4], [-6.51, 5.08, 20.62], [1.91, 5.8, 31.57], [-5.16, 7.72, 30.71], [1.26, 4.51, 29.02], [-5.81, 6.43, 28.16], [1.91, 5.79, 26.48], [-5.16, 7.72, 25.62], [1.27, 4.51, 23.91], [-5.8, 6.43, 23.09], [0.62, 3.19, 21.4], [-5.13, 7.7, 20.54], [-0.66, 0.65, 31.57], [-3.88, 10.29, 30.71], [2.55, 7.08, 29.02], [-4.52, 9.01, 28.16], [-0.67, 0.65, 26.48], [-3.88, 10.29, 25.62], [2.54, 7.07, 23.91], [-4.54, 9.02, 23.06], [1.91, 5.79, 21.27], [-3.86, 10.33, 20.54]], "relaxed_positions_A": [[-3.86, 3.85, 7.19], [-1.93, 5.77, 6.83], [-1.93, 5.77, 9.62], [-3.86, 3.85, 9.76], [-3.86, 3.86, 12.41], [-1.93, 5.78, 12.41], [-1.92, 5.78, 15.12], [-3.86, 3.86, 15.18], [-3.86, 3.85, 18.48], [-1.94, 5.84, 17.78], [-3.86, 7.7, 7.19], [-1.93, 9.63, 6.83], [-1.93, 9.63, 9.62], [-3.86, 7.7, 9.76], [-3.86, 7.71, 12.41], [-1.93, 9.64, 12.41], [-1.93, 9.65, 15.12], [-3.86, 7.72, 15.17], [-3.99, 7.48, 18.72], [-1.93, 9.59, 17.78], [-3.86, 11.56, 7.19], [-5.79, 5.77, 6.83], [-5.79, 5.77, 9.62], [-3.86, 11.56, 9.76], [0.0, 0.0, 12.41], [-5.78, 5.78, 12.41], [-5.78, 5.79, 15.12], [-0.0, 0.0, 15.17], [-3.65, 11.43, 18.7], [-5.83, 5.77, 17.78], [-0.0, 3.85, 7.19], [1.93, 5.77, 6.83], [1.93, 5.77, 9.62], [-0.0, 3.85, 9.76], [0.0, 3.86, 12.41], [1.93, 5.78, 12.41], [1.93, 5.79, 15.16], [0.0, 3.86, 15.17], [-0.21, 4.02, 18.69], [1.92, 5.79, 17.87], [-0.0, 7.7, 7.19], [-1.93, 1.92, 6.83], [-1.93, 1.92, 9.62], [-0.0, 7.7, 9.76], [0.0, 7.71, 12.41], [-1.93, 1.93, 12.41], [-1.94, 1.93, 15.12], [0.0, 7.71, 15.17], [0.13, 7.95, 18.71], [-1.87, 1.94, 17.78], [-4.52, 5.79, 31.6], [-3.88, 3.86, 30.74], [-5.16, 4.5, 29.05], [-4.52, 2.58, 28.19], [-4.52, 5.79, 26.5], [-3.88, 3.86, 25.65], [-5.16, 4.5, 23.94], [-4.52, 2.58, 23.09], [-5.8, 3.22, 21.38], [-3.88, 3.86, 20.56], [-3.23, 8.36, 31.6], [-2.59, 6.43, 30.74], [-3.88, 7.07, 29.05], [-3.24, 5.15, 28.19], [-3.24, 8.36, 26.5], [-2.59, 6.43, 25.65], [-3.88, 7.07, 23.95], [-3.24, 5.15, 23.09], [-4.53, 5.79, 21.37], [-2.67, 6.49, 20.65], [-5.8, 3.22, 31.6], [-1.3, 9.01, 30.74], [-2.59, 9.65, 29.05], [-1.95, 7.72, 28.19], [-5.81, 3.22, 26.5], [-1.31, 9.0, 25.65], [-2.59, 9.65, 23.95], [-1.95, 7.72, 23.11], [-3.21, 8.38, 21.41], [-1.23, 8.95, 20.66], [-1.95, 4.51, 31.6], [-1.3, 2.58, 30.74], [-2.59, 3.22, 29.05], [-1.95, 1.29, 28.19], [-1.95, 4.5, 26.5], [-1.31, 2.58, 25.65], [-2.59, 3.22, 23.94], [-1.96, 1.29, 23.1], [-3.23, 1.93, 21.37], [-1.25, 2.65, 20.66], [-0.66, 7.08, 31.6], [-0.02, 5.15, 30.74], [-1.3, 5.79, 29.05], [-0.67, 3.86, 28.19], [-0.66, 7.08, 26.5], [-0.02, 5.15, 25.65], [-1.31, 5.79, 23.95], [-0.66, 3.87, 23.1], [-1.96, 4.5, 21.38], [-0.03, 5.08, 20.58], [-3.23, 1.94, 31.6], [1.27, 7.72, 30.74], [-0.02, 8.36, 29.05], [0.62, 6.43, 28.19], [-3.24, 1.93, 26.5], [1.26, 7.72, 25.65], [-0.02, 8.36, 23.95], [0.63, 6.42, 23.07], [-0.69, 7.06, 21.41], [1.2, 7.72, 20.59], [0.62, 3.22, 31.6], [-6.45, 5.15, 30.74], [-0.02, 1.93, 29.05], [-7.09, 3.86, 28.19], [0.62, 3.22, 26.5], [-6.45, 5.15, 25.65], [-0.02, 1.93, 23.95], [-7.09, 3.86, 23.1], [-0.68, 0.68, 21.42], [-6.51, 5.07, 20.66], [1.91, 5.79, 31.6], [-5.16, 7.72, 30.74], [1.27, 4.5, 29.05], [-5.81, 6.43, 28.19], [1.91, 5.79, 26.5], [-5.16, 7.72, 25.65], [1.27, 4.51, 23.94], [-5.8, 6.43, 23.1], [0.63, 3.19, 21.42], [-5.1, 7.71, 20.59], [-0.66, 0.65, 31.6], [-3.88, 10.29, 30.74], [2.55, 7.07, 29.05], [-4.52, 9.0, 28.19], [-0.66, 0.65, 26.5], [-3.88, 10.29, 25.65], [2.54, 7.07, 23.94], [-4.53, 9.01, 23.07], [1.91, 5.79, 21.32], [-3.86, 10.36, 20.59]], "largest_force_eV_per_A": 0.043}, "run_times": ["structure search with the learned potential PET-MAD and D3 (140 atoms): 210 s on 16 vCPUs (AMD EPYC).", "r²SCAN+rVV10 relaxation of a slab in our DFT code, 3 runs (50 to 140 atoms): 46 to 292 s each on 16 vCPUs (AMD EPYC, Intel Xeon).", "r²SCAN+rVV10 single point of a slab in our DFT code, 3 runs (50 to 140 atoms): 22 to 506 s each on 16 vCPUs (AMD EPYC, Intel Xeon)."]}